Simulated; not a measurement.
{"formula": "Gd2V2O7", "space_group": "C2", "property": "band gap", "method": {"name": "HSE06, without phonons or spin–orbit coupling", "program": "dft", "known_error": "In our tests on 44 magnetic insulators of 3d metals, HSE06 missed the measured gap, mostly an edge of absorption, by 0.7 eV on average, and was usually too wide."}, "notes": ["The least direct gap is taken within one spin.", "HSE06's band edges were sought on its k-mesh, at points where the ground state's bands lie at or near their edges, and where its own levels pointed to a narrower gap. So a place that symmetry doesn't fix is usually taken from those bands, and is only rough.", "HSE06 can hold up moments and open a false gap in a compound that is really a metal, as many with one d electron or a mixed valence are.", "HSE06 with spin–orbit coupling isn't set up here for magnets.", "Coordinates of k are in the reciprocal axes of the conventional cell.", "The remaining notes are on the crystal's structure and ground state.", "The crystal's structure is within 0.1 Å of space group C2/m.", "r²SCAN+U can choose the wrong magnetic order, or give one to a crystal that really has none.", "With a U, an order of the d orbitals can distort a crystal far more than it really does."], "caution": "The crystal's structure or ground state is in some doubt; see the notes after the results.", "structure": {"cell": {"a": 6.91, "b": 9.417, "c": 5.131, "beta": 101.19}, "sites": [["Gd", "2a", 0, 0, 0], ["Gd", "2a", 0, 0.3843, 0], ["V", "4c", 0.236, 0.6909, 0.4077], ["O", "2b", 0, 0.6897, 0.5], ["O", "4c", 0.0931, 0.1941, 0.2782], ["O", "4c", 0.2339, 0.5359, 0.2084], ["O", "4c", 0.236, 0.8526, 0.2179]], "relaxed_in": "r²SCAN+U (U = 1 eV on V)", "starting_structure": "a calculated one from the Alexandria database"}, "values": {"band_gap_eV": 2.4, "gap_type": "indirect", "valence_top_at": "zone-boundary point k = (0, 1, 0.5)", "conduction_bottom_at": "near k = (0.33, 0, 0)", "least_direct_gap_eV": 2.57, "least_direct_gap_at": "near k = (0.82, 0, −0.39)", "band_gap_with_spin_orbit_eV": null, "sizes_of_the_largest_moments_within_atomic_spheres_μB": {"Gd": 6.86, "V": 0.75}}, "ground_state": {"method": "r²SCAN+U", "program": "dft", "energy_above_hull_meV_per_atom": 114, "band_gap_eV": 0.75, "magnetic_order": "ferrimagnetic", "kind_of_order_is_decided_in_this_method": false}, "notes_on_the_results": {"notes": ["Both edges belong to the majority spin.", "The remaining notes are on the crystal's structure and ground state.", "The crystal's relaxation began in space group C2/m with 11 atoms in the primitive cell, and didn't keep that symmetry.", "Another structure of this formula, one from the Materials Project in space group Fd-3m, lies 53 meV per atom below the crystal.", "The magnetic order is undecided, since the lowest states are too close to rank with confidence.", "The gap depends on the order: in r²SCAN+U and on the same k-points, another state, with opposed spins and no net moment, has a gap that is 0.16 eV wider."]}, "run_times": {"this_property": ["HSE06 single point with band energies (11 atoms, 48 k-points, bands at 7 k-points, spin-polarised): 62 s on 16 vCPUs (AMD EPYC)."]}}